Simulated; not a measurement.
{"formula": "Cu7P12S9Cl7", "space_group": "P6_3mc", "property": "effective masses", "method": {"name": "r²SCAN without spin–orbit coupling or phonons, as the bare bands' conductivity masses, averaged over each edge's carriers at 300 K", "program": "The DFT code and BoltzTraP2 26.3.1", "known_error": "We have no test on bands as narrow as its holes', whose masses depend strongly on the functional, and whose real carriers often hop as small polarons, while in our tests the electrons' masses of 12 semiconductors were 8% off HSE06's."}, "notes": ["A carrier's mass is the harmonic mean over directions.", "The distance to the next band is the least at one k-point, among the states within 0.1 eV of the edge.", "Spin–orbit coupling splits a degenerate valence top, and can make the holes' density-of-states mass lighter.", "Values are capped at 50 mₑ. A heavier mass is only rough, and the interpolation's noise can make it far too light.", "Coordinates of k are in the reciprocal axes of the conventional cell.", "The remaining notes are on the crystal's structure and ground state.", "r²SCAN binds monovalent Cu in halides too weakly against divalent Cu and the metal, by 0.3 to 0.5 eV for each Cu atom in our tests against measurement. So it makes the real CuCl, CuBr and CuI unstable, and halides with less Cu too stable.", "r²SCAN puts Cu's and Ag's filled d levels too high, so such a compound's gap is typically 0.6 to 1.1 eV too narrow, and can close."], "structure": {"cell": {"a": 16.599, "c": 6.252}, "sites": [["Cu", "2b", "1/3", "2/3", 0], ["Cu", "6c", 0.0788, 0.9212, 0.0458], ["Cu", "6c", 0.4552, 0.5448, 0.5525], ["P", "6c", 0.1488, 0.8512, 0.1593], ["P", "6c", 0.2605, 0.7395, 0.135], ["P", "12d", 0.1675, 0.4751, 0.4238], ["S", "6c", 0.2031, 0.7969, 0.9318], ["S", "12d", 0.0702, 0.3373, 0.3515], ["Cl", "2b", "1/3", "2/3", 0.6389], ["Cl", "6c", 0.0733, 0.9267, 0.6732], ["Cl", "6c", 0.4697, 0.5303, 0.9144]], "relaxed_in": "r²SCAN", "starting_structure": "a calculated one from the Materials Project"}, "values": {"electron_mass_mₑ": 3.0, "electron_masses_by_direction_mₑ": {"in the ab plane": "over 50", "along c": 1.0}, "electron_density_of_states_mass_mₑ": 5.4, "effective_density_of_conduction_states_at_300_K_per_cm3": 3.2e+20, "conduction_bottom_at": "near k = (0, 0, 0.45)", "distance_to_the_next_conduction_band_eV": 0.0, "hole_mass_mₑ": 3.3, "hole_masses_by_direction_mₑ": {"in the ab plane": 4.2, "along c": 2.3}, "hole_density_of_states_mass_mₑ": 3.6, "effective_density_of_valence_states_at_300_K_per_cm3": 1.7e+20, "valence_top_at": "Γ", "distance_to_the_next_valence_band_eV": 0.0}, "ground_state": {"method": "r²SCAN", "program": "dft", "energy_above_hull_meV_per_atom": 1, "magnetic_order": "none"}, "notes_on_the_results": {"notes": ["Electrons, whose edge lies at a point near k = (0, 0, 0.45): 56 mₑ in the ab plane and 1.03 along c, with a harmonic mean of 2.98. Their density-of-states mass, with all bands and valleys, is 5.41 mₑ. At the edge's own wavevector, the next band lies 0.02 eV higher. Among the states within 0.1 eV of the edge, that vertical distance falls to zero.", "Two bands meet at the valence top, to within 5 meV."]}, "run_times": {"this_property": ["r²SCAN single point with band energies, 9 runs (70 atoms, 16 k-points): from 28 s (bands at 1 k-point) to 13 min (bands at 160 k-points) on 16 vCPUs (Intel Xeon), summing to 62 min.", "BoltzTraP2, band interpolation and Boltzmann transport (70 atoms, 17 bands, 153 irreducible k-points): 8 s on 4 vCPUs (Intel Xeon).", "Together these used 16 vCPU-hours."]}}